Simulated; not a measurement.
{"formula": "InAl2Sb3", "space_group": "Cc", "property": "surface energy and band edges", "of": {"face": "(0 1 0)", "termination": "InAlSb2, with Al2Sb2 at 2.19 Å beneath it as cut"}, "method": {"name": "r²SCAN+rVV10 on a slab, with HSE06 for the band edges that are marked so", "program": "dft", "known_error": "In our tests on ten faces, ionisation energies were on average 0.4 eV off in HSE06 and 0.8 in r²SCAN, and up to 1.1 and 1.7 too low (MgO), and seven faces' affinities 0.3 and 0.4 eV off on average, and up to 0.9 and 1.2; the surface energy is untested."}, "notes": ["The band edges are the crystal's own, and leave out the face's states in the gap.", "The cut breaks 3.6 Al–Sb (2.67 Å) and 3.6 In–Sb (2.82 Å) bonds per nm², for the two new faces together.", "The slab is bare and stoichiometric. A learned potential (PET-OMat) chose its cut and starting positions, from which r²SCAN+rVV10 relaxed it, with its middle held. A reconstruction may have been missed.", "The remaining notes are on the crystal's structure and ground state.", "The gap in r²SCAN+rVV10 is typically 20 to 30% too narrow, by our tests.", "With spin–orbit coupling a gap in r²SCAN+rVV10 is usually too narrow, so it needn't be nearer the real one than the gap without."], "values": {"surface_energy_J_per_m2": 0.66, "ionisation_energy_eV": 4.95, "electron_affinity_eV": 3.62, "ionisation_energy_hse06_eV": 5.09, "electron_affinity_hse06_eV": 3.46, "gap_at_face_eV": 0.96, "empty_surface_states_below_conduction_bottom_eV": 0.37, "tensile_surface_stress_averaged_over_directions_N_per_m": 0.5, "outer_atoms_move_out_from_slab_middle_A": {"Sb": 0.28, "In": -0.52, "Al": -0.58}}, "structure": {"cell": {"a": 7.675, "b": 13.308, "c": 7.675, "beta": 109.31}, "sites": [["In", "4a", 0, 0.0856, 0], ["Al", "4a", 0.0003, 0.253, 0.5006], ["Al", "4a", 0.0006, 0.4171, 1.0001], ["Sb", "4a", 0.1111, 0.4177, 0.3686], ["Sb", "4a", 0.1311, 0.2583, 0.8701], ["Sb", "4a", 0.1344, 0.0909, 0.3869]], "relaxed_in": "r²SCAN+rVV10", "starting_structure": "a calculated one from the Alexandria database", "slab": {"atoms": 36, "thickness_A": 20.0, "surface_cell": {"a": 7.67, "b": 7.67, "gamma": 70.7}}}, "ground_state": {"method": "r²SCAN+rVV10", "program": "dft", "energy_above_hull_meV_per_atom": 1, "magnetic_order": "none"}, "notes_on_the_results": {"notes": ["The values leave out spin–orbit coupling, which takes the crystal's gap from 1.33 to 1.12 eV, and can move both band edges."]}, "run_times": {"this_property": ["The learned potential PET-OMat, first guess at the structure, which DFT may not use (12 atoms): 7 s on 4 vCPUs (AMD EPYC).", "The learned potential PET-OMat, screening and relaxations of candidate slabs, 5 runs (at most 128 atoms): from 61 s (1 face) to 5.6 min (15 faces) on 16 vCPUs, summing to 10 min.", "r²SCAN+rVV10 relaxation in a fixed cell, 6 runs (cell with vacuum): from 32 s (24 atoms, 9 k-points, 4 steps) to 7.3 min (120 atoms, 6 k-points, 8 steps) on 16 vCPUs (AMD EPYC), summing to 16 min.", "r²SCAN+rVV10 single point, 32 runs: from 14 s (24 atoms, 24 k-points) to 10 min (120 atoms, 24 k-points, cell with vacuum) on 16 vCPUs, summing to 57 min.", "r²SCAN+rVV10 single point, 6 runs: from 15 s (12 atoms, 36 k-points) to 29 s (24 atoms, 4 k-points, cell with vacuum) on 4 vCPUs (AMD EPYC), summing to 1.9 min.", "r²SCAN+rVV10 single point with band energies, 3 runs (cell with vacuum): from 50 s (36 atoms, 9 k-points, bands at 20 k-points) to 7.3 min (120 atoms, 6 k-points, bands at 14 k-points) on 16 vCPUs (AMD EPYC), summing to 10 min.", "r²SCAN+rVV10 single point with band energies, 2 runs (12 atoms, bands at 1 k-point): 12 s (3×3×3 k-mesh) and 16 s (36 k-points) on 4 vCPUs (AMD EPYC).", "HSE06 single point with band energies (12 atoms, 36 k-points, bands at 2 k-points): 33 s on 16 vCPUs (AMD EPYC).", "HSE06 single point, 2 runs (cell with vacuum): 5.0 min (24 atoms, 4 k-points) and 26 min (36 atoms, 6 k-points) on 16 vCPUs (AMD EPYC).", "HSE06 single point (72 atoms, 4 k-points, cell with vacuum): 38 min on 32 vCPUs (AMD EPYC).", "Together these used 54 vCPU-hours.", "These runs were for 8 cuts of its faces together."]}}